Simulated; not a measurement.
{"formula": "Tl2CaO4", "space_group": "Cmcm", "property": "large polarons", "method": {"name": "r²SCAN, by Fröhlich's model and Feynman's solution of it, from the band masses, the Born charges and the vibrations at Γ", "program": "dft", "known_error": "In our tests on six simple semiconductors and halides, the electrons' coupling lay within 20% of the value that follows from measurements in five (listed by Devreese, arXiv:cond-mat/0004497) and was half of it in CuCl (whose measured phonon we took from memory), and holes, edges of d or f bands and compounds of Pb, Bi or Po weren't tested."}, "notes": ["The values leave out spin–orbit coupling."], "caution": "Some of these results are doubtful; see the notes after them.", "values": {"electron_frohlich_coupling": null, "electron_polaron_binding_meV": null, "electron_polaron_mass_m_e": null, "hole_frohlich_coupling": null, "hole_polaron_binding_meV": null, "hole_polaron_mass_m_e": null, "mean_longitudinal_polar_phonon_meV": null}, "structure": {"cell": {"a": 3.335, "b": 11.074, "c": 10.51}, "sites": [["Tl", "8f", 0, 0.3655, 0.072], ["Ca", "4c", 0, 0.1089, 0.25], ["O", "4a", 0, 0, 0], ["O", "4c", 0, 0.4619, 0.25], ["O", "8f", 0, 0.2804, 0.617]], "relaxed_in": "r²SCAN", "starting_structure": "a measured one from the Crystallography Open Database"}, "ground_state": {"method": "r²SCAN", "program": "dft", "energy_above_hull_meV_per_atom": 0, "magnetic_order": "none"}, "notes_on_the_results": {"notes": ["A vibration at Γ is imaginary, at 47i cm⁻¹, so the crystal would distort. That vibration's kinetic energy is 49% O, 33% Tl and 17% Ca. The model can't be solved with that vibration. ε∞, which doesn't depend on the vibrations, is 6.01.", "The remaining notes are on the crystal's structure and ground state.", "In r²SCAN, a gap as narrow as this crystal's is often half the real one, or less."]}, "run_times": {"this_property": ["r²SCAN DFPT Γ-point phonons, permittivity and Born charges with their ground state (14 atoms, 192 k-points, further k-points of its own for the field's response): 1.7 min on 16 vCPUs (AMD EPYC).", "r²SCAN single point with band energies, 5 runs (14 atoms, 108 k-points): from 13 s (bands at 15 k-points) to 24 s (bands at 56 k-points) on 4 vCPUs (Intel Xeon), summing to 96 s.", "Together these used 33 vCPU-minutes."]}}